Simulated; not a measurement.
{"formula": "MgCdTe2", "space_group": "Pmc2_1", "property": "surface energy and band edges", "of": {"face": "(0 1 0)", "termination": "CdTe, with MgTe at 1.31 Å beneath it as cut"}, "method": {"name": "r²SCAN+rVV10 on a slab, with HSE06 for the band edges that are marked so", "program": "dft", "known_error": "In our tests on ten faces, ionisation energies were on average 0.4 eV off in HSE06 and 0.8 in r²SCAN, and up to 1.1 and 1.7 too low (MgO), and seven faces' affinities 0.3 and 0.4 eV off on average, and up to 0.9 and 1.2; the surface energy is untested."}, "notes": ["The cut breaks 5.8 Cd–Te (2.82 Å) bonds per nm², for the two new faces together.", "The slab is bare and stoichiometric. A learned potential (PET-OMat) chose its cut and starting positions, from which r²SCAN+rVV10 relaxed it, with its middle held. A reconstruction may have been missed.", "The remaining notes are on the crystal's structure and ground state.", "The gap in r²SCAN+rVV10 is typically 20 to 30% too narrow, by our tests.", "With spin–orbit coupling a gap in r²SCAN+rVV10 is usually too narrow, so it needn't be nearer the real one than the gap without."], "values": {"surface_energy_J_per_m2": 0.35, "ionisation_energy_eV": 5.96, "electron_affinity_eV": 3.89, "ionisation_energy_hse06_eV": 6.18, "electron_affinity_hse06_eV": 3.76, "gap_at_face_eV": 2.07, "tensile_surface_stress_averaged_over_directions_N_per_m": 0.2, "outer_atoms_move_out_from_slab_middle_A": {"Te": 0.23, "Cd": -0.71}}, "structure": {"cell": {"a": 4.588, "b": 7.908, "c": 7.498}, "sites": [["Mg", "2a", 0, 0.1665, 0], ["Cd", "2b", 0.5, 0.3332, 0.4986], ["Te", "2a", 0, 0.1639, 0.6283], ["Te", "2b", 0.5, 0.3293, 0.1211]], "relaxed_in": "r²SCAN+rVV10", "starting_structure": "a calculated one from the Alexandria database", "slab": {"atoms": 24, "thickness_A": 23.7, "surface_cell": {"a": 4.59, "b": 7.5, "gamma": 90.0}}}, "ground_state": {"method": "r²SCAN+rVV10", "program": "dft", "energy_above_hull_meV_per_atom": 4, "magnetic_order": "none"}, "notes_on_the_results": {"notes": ["The values leave out spin–orbit coupling, which takes the crystal's gap from 2.07 to 1.82 eV, and can move both band edges.", "Another cut of this face gives 0.42 J/m²."]}, "run_times": {"this_property": ["The learned potential PET-OMat, first guess at the structure, which DFT may not use (8 atoms): 8 s on 4 vCPUs (AMD EPYC).", "The learned potential PET-OMat, screening and relaxations of candidate slabs, 3 runs (at most 128 atoms): from 32 s (1 face) to 3.7 min (13 faces) on 16 vCPUs (AMD EPYC), summing to 5.0 min.", "r²SCAN+rVV10 relaxation in a fixed cell, 8 runs (cell with vacuum): from 12 s (16 atoms, 12 k-points, 5 steps) to 53 s (40 atoms, 6 k-points, 6 steps) on 16 vCPUs (AMD EPYC), summing to 4.0 min.", "r²SCAN+rVV10 single point, 11 runs: from 13 s (8 atoms, 60 k-points) to 56 s (24 atoms, 15 k-points, cell with vacuum) on 4 vCPUs (AMD EPYC), summing to 5.2 min.", "r²SCAN+rVV10 single point, 5 runs (9 k-points, cell with vacuum): from 12 s (24 atoms) to 31 s (40 atoms) on 16 vCPUs (AMD EPYC), summing to 1.9 min.", "r²SCAN+rVV10 single point with band energies, 4 runs (cell with vacuum): from 28 s (24 atoms, 15 k-points, bands at 22 k-points) to 69 s (40 atoms, 9 k-points, bands at 16 k-points) on 16 vCPUs (AMD EPYC), summing to 3.3 min.", "r²SCAN+rVV10 single point with band energies (8 atoms, 45 k-points, bands at 1 k-point): 10 s on 4 vCPUs (AMD EPYC).", "HSE06 single point with band energies (8 atoms, 45 k-points, bands at 2 k-points): 23 s on 16 vCPUs (AMD EPYC).", "HSE06 single point, 4 runs (cell with vacuum): from 1.7 min (16 atoms, 6 k-points) to 9.8 min (24 atoms, 4 k-points) on 16 vCPUs (AMD EPYC), summing to 22 min.", "Together these used 10 vCPU-hours.", "These runs were for 4 cuts of its faces together."]}}